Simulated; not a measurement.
{"material": "amorphous Co₈₃Nb₁₂Ta₅", "nominal_atomic_percent": {"Co": 83.0, "Nb": 12.0, "Ta": 5.0}, "how_its_cells_were_made": "The learned potential PET-OMat-S 1.0 cooled 4 melts of about 100 atoms (starting temperature 1700 to 2000 K) at 14 to 47 K/ps, with its pressure corrected to DFT's, to 45% of their starting temperature, and then to 300 K in a few ps. VASP, in r²SCAN at one k-point, with collinear spin from a ferromagnetic start, then relaxed each glass's atoms and volume at 0 K. So fast a quench leaves more disorder than a real glass has, and the composition may really crystallise or unmix.", "cell": "Number 1 of 4. One cell's values scatter about the glass's.", "atoms_in_the_cell": {"Co": 83, "Nb": 12, "Ta": 5}, "structure": {"method": "A learned potential's quench, relaxed in r²SCAN by VASP.", "cubic_cell_side_angstrom": 10.645, "positions_angstrom": {"Co": [[8.86, 0.76, 10.64], [10.23, 1.1, 3.52], [6.78, 7.2, 10.4], [10.02, 3.18, 10.59], [1.56, 9.09, 6.02], [7.08, 6.83, 3.65], [6.89, 1.93, 10.62], [3.73, 3.92, 9.15], [6.51, 2.94, 2.21], [5.89, 5.56, 1.83], [8.21, 6.65, 1.42], [3.5, 6.34, 2.4], [7.33, 5.76, 8.3], [4.93, 5.69, 4.35], [3.18, 6.45, 8.85], [1.43, 2.92, 3.91], [1.09, 9.49, 1.25], [3.55, 5.25, 0.44], [3.73, 9.93, 4.56], [7.57, 10.64, 8.86], [8.43, 2.5, 8.96], [5.58, 7.47, 8.37], [3.69, 8.12, 7.0], [10.44, 5.4, 3.16], [0.34, 1.34, 9.62], [9.28, 6.36, 7.01], [2.99, 8.74, 2.32], [8.44, 8.03, 5.5], [5.36, 5.56, 9.72], [6.87, 5.94, 6.02], [4.63, 7.58, 0.64], [9.13, 0.93, 7.42], [4.85, 9.96, 2.11], [1.14, 7.17, 2.57], [1.38, 4.64, 9.85], [8.48, 9.8, 3.89], [10.28, 1.99, 5.74], [2.06, 4.49, 7.66], [10.27, 5.52, 0.61], [0.21, 7.14, 4.99], [8.21, 9.0, 10.55], [3.54, 1.88, 4.92], [1.7, 4.86, 1.74], [9.37, 3.38, 4.11], [5.12, 7.89, 3.15], [1.81, 2.48, 6.4], [2.27, 2.09, 8.67], [7.07, 0.44, 2.01], [9.71, 4.78, 8.74], [9.31, 7.67, 3.2], [10.15, 7.83, 0.88], [6.71, 1.67, 7.35], [7.74, 8.29, 7.98], [2.0, 5.36, 4.01], [0.55, 6.67, 8.84], [0.36, 1.05, 1.28], [1.49, 0.62, 5.05], [5.57, 9.87, 7.8], [5.69, 3.27, 5.57], [9.02, 6.99, 9.55], [10.23, 8.49, 7.2], [6.22, 9.89, 4.04], [9.91, 10.26, 5.65], [4.1, 2.71, 7.14], [0.05, 3.28, 2.11], [5.36, 0.66, 5.84], [7.55, 10.13, 6.33], [6.12, 3.62, 8.47], [8.43, 4.52, 2.26], [1.74, 8.65, 8.32], [4.75, 1.42, 1.2], [1.69, 6.66, 6.79], [0.06, 2.91, 7.96], [5.26, 1.38, 3.51], [3.85, 8.87, 9.26], [7.1, 8.67, 2.03], [9.36, 9.97, 1.8], [6.91, 4.37, 4.01], [8.82, 5.7, 4.72], [8.7, 2.09, 1.92], [3.18, 4.17, 5.43], [0.77, 0.33, 7.49], [5.16, 3.55, 0.37]], "Nb": [[7.65, 1.57, 4.6], [8.24, 3.75, 6.67], [2.98, 7.49, 4.66], [5.75, 8.19, 5.76], [4.56, 5.47, 6.99], [2.7, 10.55, 10.45], [4.81, 1.44, 9.22], [5.82, 9.78, 10.48], [7.68, 4.51, 10.52], [2.0, 7.43, 0.19], [10.41, 9.53, 9.61], [0.62, 9.37, 3.62]], "Ta": [[0.29, 4.59, 5.79], [4.01, 3.71, 2.9], [3.23, 0.07, 7.15], [2.66, 0.8, 2.72], [2.4, 2.7, 0.55]]}}, "density": {"method": "The volume that VASP's r²SCAN gave after the learned potential's quench.", "known_error": "Against 31 measured amorphous metals it was 3% high on average, and its root-mean-square error in a change was 9%.", "g_per_cm3": 9.51}}